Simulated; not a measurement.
{"formula": "MnIn2Br4", "space_group": "Fddd", "property": "magnetic ground state among collinear orders", "method": {"name": "r²SCAN+U+rVV10 (U = 1.7 eV on Mn)", "program": "dft", "known_error": "On oxides and halides with a U in our tests, it told rightly whether a magnet has a net moment or is an antiferromagnet in 158 of 184, missed measured ordered moments by 0.3 μB on average, and gave an order to 10 of 11 that really have none. Its competing phases and elements may have used any of our builds. Put on one zero, their energies agreed within 0.13 meV per atom in nine of ten, but about one magnetic run in fifty ended in another state."}, "notes": ["The moments are spins alone, and a site's is that within a sphere whose radius is about 0.4 of its atom's shortest bond.", "In our tests on five chlorides and bromides, the gap in r²SCAN with a U was up to 1.5 eV too narrow."], "caution": "Some of these results are doubtful; see the notes after them.", "values": {"magnetic_order": "antiferromagnetic", "kind_of_order_is_decided_in_this_method": true, "net_moment_μB_per_formula_unit": 0.0, "site_moments_μB": {"Mn": [4.4, -4.4]}, "list_of_orders": [{"order": "the ground state's order (spins opposed in half of the Mn–Mn pairs at 5.94 Å)", "energy_meV_per_magnetic_atom": -0.9}, {"order": "spins opposed in 3/4 of the Mn–Mn pairs at 5.94 Å", "energy_meV_per_magnetic_atom": -0.8}, {"order": "spins opposed in 1/4 of the Mn–Mn pairs at 5.94 Å", "energy_meV_per_magnetic_atom": -0.7}, {"order": "spins opposed in all of the Mn–Mn pairs at 5.94 Å", "energy_meV_per_magnetic_atom": -0.5}, {"order": "parallel spins", "energy_meV_per_magnetic_atom": 0}]}, "structure": {"origin_choice": 2, "cell": {"a": 8.78, "b": 12.785, "c": 17.982}, "sites": [["Mn", "8a", 0.125, 0.125, 0.125], ["In", "16f", 0.125, 0.4511, 0.125], ["Br", "32h", 0.0252, 0.2506, 0.4533]], "relaxed_in": "r²SCAN+U+rVV10 (U = 1.7 eV on Mn)", "starting_structure": "a calculated one from the Alexandria database"}, "ground_state": {"method": "r²SCAN+U+rVV10", "program": "dft", "energy_above_hull_meV_per_atom": 94}, "notes_on_the_results": {"notes": ["By their coarse meshes of k-points, the list's energies can be several meV off.", "The lowest orders that were compared lie within 1 meV per magnetic atom of each other, so in this method the crystal would order only below about 10 K, if at all, unless other pairs of spins couple more strongly.", "Spins are opposed in half of the Mn–Mn pairs at 5.94 Å and in all at 7.75 Å. The spins form alternating (011) layers, 5.2 Å apart.", "This is the lowest state found from five collinear starts. The list's distances and energies, per Mn, are from rougher runs with fewer k-points, on the structure relaxed from parallel spins. With the full k-points, and relaxed only where that promised a gain, this state lies 0.9 meV per Mn below parallel spins. Relaxing this order promised next to no gain, so its structure is the one to which the parallel start relaxed."]}}